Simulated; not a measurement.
{"material": "amorphous SiO₂/largely crystalline HfO₂ with an oxide layer of 75% Ac and 25% Lu", "family": "dipole layers between amorphous silica and largely crystalline hafnia", "design": {"dopant": "Ac", "codopant": "Lu", "share": 25}, "added_cations_1e14_per_cm2": {"Ac": 5.44, "Lu": 1.81}, "method": "Learned potentials made this structure. NEP89 quenched the two films, and PET-MAD relaxed them, and then, with every mass set to 25 u, melted the middle of the stack at 5000 K, held it at 3200 K for 4.5 ps, cooled it to 1400 K in 9 ps and then to 100 K, and relaxed it. r²SCAN at 500 eV (PAW, Γ point, dipole correction) then relaxed it for up to 12 steps, towards 0.12 eV/Å. Atoms tagged 0 stayed where the potentials put them, and those tagged 2 moved as one body. The undoped stacks' and crystalline oxides' values were calculated beforehand in the DFT code, with the same PAW files. A threshold shift is the vacuum step of a blank, which is the same stack with a layer of HfO₂, less this stack's.", "check_against_measurements": "This method missed its check: for six elements, differences between mean shifts were 0.32 V off, where 0.25 was allowed and predicting no change gives 0.44. That supports a large change's direction, and not its size. The other quantities are unchecked. No measured shift was compared for Ac. No measured shift was compared for Lu.", "limits": "There is no silicon channel, gate metal or fixed charge, and the layer was put at the interface by hand. The potentials have no explicit long-range electrostatics. PET-MAD's energies favour large dipoles more than r²SCAN's do, so it probably exaggerates differences between layers. The slab's free faces can set its gap. The melt's height is fixed by an assumed volume for each oxide, which the added thickness mostly repeats.", "note": "This is one small glass. Its step scatters from glass to glass by 0.6 to 1.2 V, depending on the layer, so only the mean of many is a prediction. A state's shares are as the DFT code divides it among the atoms, and another division would give other shares.", "zero_of_the_shifts": "The blank only adds HfO₂ to HfO₂, which should shift nothing, yet its vacuum step lies 0.26 ± 0.05 V from that of the stack with no layer, for an unknown cause. So the zero of these shifts is unsure by about that much, and those from the blank were mostly more negative than the measured ones.", "threshold_shift_of_all_cells_V": {"mean": -0.499, "standard_error": 0.071, "cells": 128, "mean_from_the_stack_with_no_layer": -0.234}, "r2SCAN": {"vacuum_step_hafnia_less_silica_eV": -0.425, "slab_gap_eV": 4.098, "highest_filled_state_shares": {"O": 0.96, "Si": 0.0, "Hf": 0.04, "Ac": 0.0, "Lu": 0.0}, "lowest_empty_state_shares": {"O": 0.63, "Si": 0.07, "Hf": 0.08, "Ac": 0.14, "Lu": 0.07}, "threshold_shift_V": -1.252, "largest_force_left_eV_per_angstrom": 0.093, "dopants": {"Ac": {"effective_coordination_number": 5.16, "oxygen_bond_angstrom": 2.493, "share_of_its_oxygens_on_Si": 0.54, "share_of_its_oxygens_on_Hf": 0.46}, "Lu": {"effective_coordination_number": 4.44, "oxygen_bond_angstrom": 2.142, "share_of_its_oxygens_on_Si": 0.33, "share_of_its_oxygens_on_Hf": 0.44}}, "Si_O_Si_bridges": 42, "oxygens_on_one_Si": 12, "O_O_bonds": 0}, "structure_from_the_learned_potentials": {"cell_angstrom": [10.5, 10.5, 30.0], "elements": "O O O O Si O O Si Si Si O O Si O O O O Si Si O O O O O Si Si O Si O O O O O Si Si Si O Si Si Si Si O O O O O O Si O O O O O O O O O O Si Si Si O O Si O O Si O O O Si O O O Hf O O Hf O O O Hf O O Hf O Hf Hf O O O O Hf Hf Hf O O O Hf Hf O O O O O O O Hf Hf Hf Hf O O Hf Hf O O O O Hf O O Hf Hf O Hf O Hf O O O Hf O O O O O O Hf O O O O O O O Ac Lu O O Ac Ac O O O Lu Ac O O O O Ac Ac O", "tags": "01001011111001110110111010011010100000000111001001101010000100000110111021211212122221222112111221122222221111111222111112112112121212122222121111111111111111111111", "positions_angstrom": [[6.782, 2.084, 7.712], [9.184, 8.007, 11.113], [2.41, 1.189, 8.51], [6.141, 0.869, 5.473], [10.386, 7.143, 11.959], [6.708, 7.78, 6.741], [5.79, 6.691, 15.479], [2.204, 0.642, 12.763], [10.278, 5.143, 9.984], [4.729, 6.382, 14.261], [4.692, 8.403, 11.667], [4.824, 8.987, 5.594], [7.979, 6.825, 7.159], [5.393, 2.294, 12.321], [6.783, 7.403, 10.617], [8.695, 5.576, 10.3], [10.348, 5.186, 8.394], [2.522, 0.395, 9.922], [8.282, 7.116, 10.048], [9.706, 1.882, 8.115], [1.558, 0.624, 11.247], [9.15, 9.395, 13.771], [0.122, 3.746, 10.609], [5.014, 4.557, 7.91], [4.921, 2.132, 10.81], [10.426, 5.354, 6.779], [1.465, 5.712, 6.327], [0.463, 8.973, 16.988], [2.236, 9.357, 9.493], [2.702, 5.34, 8.605], [9.886, 6.186, 13.126], [10.083, 3.88, 6.222], [2.48, 2.168, 13.089], [9.359, 0.531, 8.949], [7.016, 2.098, 6.1], [4.957, 0.007, 6.201], [5.346, 5.989, 5.651], [6.513, 0.741, 8.569], [1.21, 9.049, 8.233], [5.143, 7.518, 6.261], [9.977, 2.309, 6.568], [5.448, 6.21, 12.772], [0.923, 0.189, 13.714], [0.815, 8.298, 12.674], [9.336, 6.486, 6.284], [7.905, 10.429, 8.588], [3.423, 10.178, 13.116], [2.366, 6.455, 7.478], [0.948, 1.643, 6.234], [3.906, 0.872, 10.584], [6.224, 1.325, 10.066], [7.331, 5.355, 7.348], [0.637, 8.478, 15.34], [8.602, 1.874, 5.76], [4.306, 3.484, 10.098], [1.222, 7.476, 8.023], [6.362, 3.542, 5.699], [3.753, 7.246, 7.124], [2.174, 0.802, 6.914], [5.375, 6.962, 11.32], [5.979, 4.816, 6.629], [10.334, 9.829, 8.508], [5.356, 10.391, 7.798], [4.13, 4.898, 9.226], [1.809, 9.721, 6.885], [0.63, 6.347, 10.745], [4.552, 9.053, 13.164], [3.577, 0.885, 6.093], [9.347, 0.847, 10.527], [4.61, 6.083, 10.22], [0.238, 9.216, 13.891], [8.545, 7.534, 8.479], [7.502, 5.62, 22.701], [8.103, 4.15, 19.766], [2.25, 6.739, 22.998], [2.092, 6.675, 20.791], [0.785, 3.907, 14.318], [9.252, 1.488, 22.999], [9.322, 6.711, 20.79], [7.5, 8.146, 22.509], [8.161, 1.633, 13.232], [4.0, 4.156, 24.098], [3.992, 2.899, 22.514], [5.75, 8.112, 24.46], [2.25, 1.49, 22.999], [5.843, 2.677, 18.671], [5.752, 6.738, 22.992], [4.0, 9.405, 24.096], [2.253, 5.305, 24.527], [1.792, 9.447, 20.434], [1.916, 9.653, 17.212], [0.497, 8.146, 22.511], [0.434, 7.856, 20.216], [2.535, 1.126, 17.554], [3.98, 2.46, 20.272], [5.754, 5.304, 24.521], [0.498, 2.896, 22.516], [9.637, 9.477, 20.064], [5.854, 1.052, 17.45], [5.751, 1.488, 22.997], [9.251, 2.86, 24.469], [2.248, 8.112, 24.467], [5.75, 0.052, 24.524], [2.252, 0.054, 24.525], [4.0, 0.373, 22.705], [7.5, 2.896, 22.513], [5.709, 1.705, 20.972], [7.476, 5.332, 16.209], [7.5, 2.402, 20.286], [0.488, 0.559, 20.407], [4.044, 9.66, 20.639], [1.583, 2.052, 16.126], [6.012, 9.548, 20.585], [0.5, 9.401, 24.096], [7.501, 9.4, 24.094], [9.251, 0.051, 24.526], [7.169, 4.247, 14.639], [4.029, 0.559, 19.191], [7.753, 7.615, 18.751], [7.577, 9.451, 19.439], [5.796, 6.543, 20.814], [7.501, 0.371, 22.707], [4.708, 4.182, 17.789], [7.551, 6.05, 19.939], [9.25, 8.109, 24.464], [3.899, 6.286, 20.042], [9.194, 4.334, 16.642], [7.502, 4.154, 24.094], [3.147, 2.885, 18.38], [9.25, 5.303, 24.523], [4.013, 8.2, 19.341], [0.501, 4.153, 24.1], [2.273, 1.552, 20.919], [5.75, 2.864, 24.465], [4.778, 3.094, 16.067], [0.501, 0.37, 22.706], [0.503, 5.618, 22.707], [2.249, 2.863, 24.471], [9.253, 6.737, 22.994], [3.992, 8.148, 22.511], [9.256, 1.559, 20.879], [4.0, 5.622, 22.706], [4.184, 0.344, 16.552], [4.414, 4.373, 19.991], [3.676, 5.968, 18.014], [0.444, 7.745, 18.065], [7.697, 10.314, 11.871], [2.768, 3.292, 14.811], [7.728, 0.948, 18.761], [9.641, 9.895, 16.875], [4.063, 8.307, 17.007], [10.26, 2.681, 12.538], [6.438, 5.29, 17.95], [0.69, 1.252, 18.579], [3.991, 7.899, 14.193], [6.429, 2.42, 14.224], [9.593, 1.978, 16.906], [6.28, 9.54, 17.67], [3.572, 5.333, 14.61], [8.596, 6.887, 15.78], [7.162, 1.238, 15.975], [7.607, 8.988, 15.61], [0.21, 5.847, 15.348], [5.99, 9.58, 13.669]]}, "structure_after_r2SCAN": {"cell_angstrom": [10.5, 10.5, 30.0], "elements": "O O O O Si O O Si Si Si O O Si O O O O Si Si O O O O O Si Si O Si O O O O O Si Si Si O Si Si Si Si O O O O O O Si O O O O O O O O O O Si Si Si O O Si O O Si O O O Si O O O Hf O O Hf O O O Hf O O Hf O Hf Hf O O O O Hf Hf Hf O O O Hf Hf O O O O O O O Hf Hf Hf Hf O O Hf Hf O O O O Hf O O Hf Hf O Hf O Hf O O O Hf O O O O O O Hf O O O O O O O Ac Lu O O Ac Ac O O O Lu Ac O O O O Ac Ac O", "tags": "01001011111001110110111010011010100000000111001001101010000100000110111021211212122221222112111221122222221111111222111112112112121212122222121111111111111111111111", "positions_angstrom": [[6.782, 2.084, 7.712], [9.19, 8.006, 11.08], [2.41, 1.189, 8.51], [6.141, 0.869, 5.473], [10.398, 7.143, 11.923], [6.708, 7.78, 6.741], [5.646, 6.698, 15.354], [2.046, 0.637, 12.68], [10.306, 5.154, 9.979], [4.609, 6.367, 14.138], [4.624, 8.427, 11.55], [4.824, 8.987, 5.594], [7.979, 6.825, 7.159], [5.296, 2.318, 12.282], [6.784, 7.421, 10.6], [8.706, 5.564, 10.287], [10.348, 5.186, 8.394], [2.503, 0.37, 9.904], [8.285, 7.105, 10.051], [9.706, 1.882, 8.115], [1.471, 0.579, 11.147], [9.038, 9.321, 13.677], [0.215, 3.76, 10.549], [5.014, 4.557, 7.91], [4.865, 2.128, 10.776], [10.426, 5.354, 6.779], [1.465, 5.712, 6.327], [0.26, 8.995, 16.846], [2.275, 9.331, 9.453], [2.702, 5.34, 8.605], [9.931, 6.149, 13.063], [10.083, 3.88, 6.222], [2.316, 2.18, 12.947], [9.359, 0.531, 8.949], [7.016, 2.098, 6.1], [4.957, 0.007, 6.201], [5.346, 5.989, 5.651], [6.513, 0.741, 8.569], [1.21, 9.049, 8.233], [5.143, 7.518, 6.261], [9.977, 2.309, 6.568], [5.38, 6.213, 12.68], [0.754, 0.212, 13.615], [0.797, 8.329, 12.602], [9.336, 6.486, 6.284], [7.905, 10.429, 8.588], [3.268, 10.174, 13.036], [2.366, 6.455, 7.478], [0.948, 1.643, 6.234], [3.875, 0.856, 10.569], [6.183, 1.338, 10.044], [7.331, 5.355, 7.348], [0.56, 8.49, 15.234], [8.602, 1.874, 5.76], [4.266, 3.484, 10.068], [1.222, 7.476, 8.023], [6.362, 3.542, 5.699], [3.753, 7.246, 7.124], [2.174, 0.802, 6.914], [5.35, 6.998, 11.257], [5.979, 4.816, 6.629], [10.334, 9.829, 8.508], [5.356, 10.391, 7.798], [4.13, 4.898, 9.226], [1.809, 9.721, 6.885], [0.646, 6.384, 10.687], [4.414, 9.062, 13.052], [3.577, 0.885, 6.093], [9.31, 0.869, 10.515], [4.631, 6.116, 10.135], [0.128, 9.21, 13.797], [8.545, 7.534, 8.479], [7.112, 5.679, 22.447], [7.756, 4.257, 19.646], [1.86, 6.798, 22.744], [1.709, 6.726, 20.553], [0.639, 3.878, 14.42], [8.862, 1.547, 22.745], [8.947, 6.791, 20.559], [7.11, 8.205, 22.255], [8.092, 1.636, 13.222], [3.61, 4.215, 23.844], [3.602, 2.958, 22.26], [5.361, 8.171, 24.206], [1.86, 1.55, 22.745], [5.555, 2.78, 18.487], [5.362, 6.797, 22.738], [3.61, 9.464, 23.841], [1.863, 5.364, 24.273], [1.413, 9.524, 20.221], [1.696, 9.646, 17.181], [0.108, 8.205, 22.257], [0.058, 7.921, 19.996], [2.264, 1.128, 17.395], [3.629, 2.548, 20.023], [5.364, 5.363, 24.267], [0.109, 2.956, 22.262], [9.278, 9.547, 19.838], [5.587, 1.17, 17.228], [5.362, 1.547, 22.743], [8.862, 2.92, 24.215], [1.858, 8.172, 24.213], [5.361, 0.111, 24.27], [1.862, 0.113, 24.271], [3.61, 0.432, 22.451], [7.11, 2.955, 22.259], [5.34, 1.796, 20.74], [7.335, 5.365, 16.076], [7.141, 2.497, 20.054], [0.104, 0.645, 20.137], [3.636, 9.735, 20.415], [1.412, 1.903, 15.854], [5.605, 9.615, 20.418], [0.111, 9.46, 23.842], [7.112, 9.46, 23.84], [8.862, 0.11, 24.272], [7.154, 4.27, 14.498], [3.723, 0.653, 18.982], [7.42, 7.729, 18.505], [7.184, 9.539, 19.281], [5.413, 6.609, 20.561], [7.112, 0.43, 22.453], [4.47, 4.271, 17.576], [7.174, 6.138, 19.684], [8.86, 8.168, 24.21], [3.512, 6.362, 19.784], [9.011, 4.403, 16.636], [7.113, 4.213, 23.84], [2.879, 2.968, 18.071], [8.86, 5.362, 24.269], [3.644, 8.269, 19.13], [0.112, 4.212, 23.846], [1.914, 1.62, 20.659], [5.36, 2.923, 24.211], [4.719, 3.083, 15.905], [0.112, 0.429, 22.452], [0.113, 5.677, 22.453], [1.86, 2.922, 24.217], [8.863, 6.796, 22.74], [3.602, 8.207, 22.257], [8.89, 1.623, 20.649], [3.61, 5.681, 22.452], [3.913, 0.434, 16.338], [4.07, 4.454, 19.74], [3.377, 6.03, 17.762], [0.137, 7.732, 17.872], [7.65, 10.283, 11.841], [2.638, 3.243, 14.689], [7.345, 0.992, 18.599], [9.471, 9.936, 16.677], [3.865, 8.406, 16.78], [10.113, 2.805, 12.508], [6.197, 5.368, 17.79], [0.371, 1.33, 18.325], [3.839, 7.865, 14.026], [6.327, 2.469, 14.134], [9.438, 2.041, 16.474], [5.954, 9.639, 17.5], [3.49, 5.279, 14.48], [8.464, 6.885, 15.633], [6.986, 1.236, 15.828], [7.432, 8.986, 15.565], [0.121, 5.891, 15.419], [5.836, 9.599, 13.582]]}, "run_times": ["melt and quench of 2 cells with the learned potential PET-MAD, 64 runs (164 atoms): 3,224 to 7,169 s each on 4 vCPUs (AMD EPYC, Intel Xeon).", "r²SCAN relaxation, 128 runs (164 atoms): 343 to 2,541 s each on 16 vCPUs (AMD EPYC, Intel Xeon).", "HSE06 single point, 4 runs (164 atoms): 760 to 2,092 s each on 16 vCPUs (AMD EPYC, Intel Xeon)."]}